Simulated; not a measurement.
{"formula": "SnO2", "space_group": "P4_2/mnm", "property": "the elastic constants, and the bulk, shear and Young's moduli", "method": {"name": "small strains, starting from the crystal as relaxed in revPBE", "program": "our DFT code", "run_in": "revPBE", "as_run": ["Our DFT code strained the relaxed crystal, in revPBE."], "by_quantity": ["bulk modulus: revPBE, Hill's mean"], "in_general": "The cell is strained slightly along each independent direction, its atoms are relaxed, and the elastic constants are read from the stresses, in the ground state's own method and magnetic order. The moduli are Hill's means for a dense polycrystal at 0 K. They say how a perfect crystal gives at first, and nothing of when it yields or breaks. Our DFT code, VASP or ABINIT gives the forces and stresses, and our own scripts fit the constants to them. Outside our DFT code they also relax the atoms, and they correct VASP's stress for its cutoff."}, "notes": ["Our DFT code strained the relaxed crystal, in revPBE."], "structure": {"cell": {"a": 4.862, "c": 3.247}, "sites": [["Sn", "2a", 0, 0, 0], ["O", "4f", 0.3068, 0.3068, 0]], "relaxed_in": "revPBE", "starting_structure": "a measured one from the Crystallography Open Database"}, "values": {"bulk_modulus_in_GPa": 161, "shear_modulus_in_GPa": 82, "Young's_modulus_in_GPa": 211}, "notes_on_the_results": {"notes": ["Elastic constants in GPa (atoms relaxed under strains of about 1%, x along a and y in the plane of a and b): C₁₁ = 198, C₁₂ = 127, C₁₃ = 120, C₃₃ = 363, C₄₄ = 81.8, C₆₆ = 170.", "A polycrystal, by Hill's mean: bulk modulus 161 GPa, shear modulus 82.3 GPa, Young's modulus 211 GPa, Poisson's ratio 0.28."]}, "run_times": {"this_calculation": ["Our DFT code, revPBE relaxation in a fixed cell for the elastic constants, 2 runs (6 atoms, 648 k-points, 4 steps): 7 to 22 s each on 16 vCPUs (Intel Xeon).", "Our DFT code, revPBE relaxation in a fixed cell for the elastic constants, 2 runs (6 atoms, 648 k-points, 3 steps): 12 to 34 s each on 4 vCPUs (Intel Xeon).", "Together these used 11 vCPU-minutes."]}}